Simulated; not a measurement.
{"formula": "Sc4Ni3Cu2", "space_group": "C2/m", "property": "optical response and colour of a metal", "method": {"name": "r²SCAN", "program": "dft", "known_error": "In our tests on 21 metals, its reflectance near 633 nm missed the measured one by 4 percentage points in the median, but by 19 to 28 in copper, TiN and AuAl₂, and in an earlier test by 38 in VN."}, "notes": ["The spectrum is that of independent particles, without local fields or spin–orbit coupling. The free electrons' damping isn't calculated, but taken as 0.1 eV. The transitions between bands are smeared by 0.1 eV, and their lifetimes, which would smooth peaks and dips, are left out.", "A reflectance is a flat surface's at normal incidence, and the colour is that of its mirror reflection in daylight. They and ε are means over polarisations. The film is free-standing and has that mean ε, and the sunlight is AM1.5G. The sphere is far smaller than the wavelength, and a value for a range is a mean over photon energy.", "r²SCAN puts the filled d bands of Cu too high, so any transitions from them begin too low, in a true metal by some tenths of an eV.", "The lowest plasmon is taken as the first energy at which ε₁ rises through zero with an ε₂ under 2, or under 5 if that zero is sharp. The strongest peak of energy loss can lie far higher. Over 8 eV ε₁ often grazes zero, so the plasmon can be many eV wide, and another zero could have counted. Its energy hasn't been tested against measurement."], "structure": {"cell": {"a": 8.636, "b": 4.318, "c": 7.705, "beta": 100.01}, "sites": [["Sc", "4i", 0.0743, 0, 0.3407], ["Sc", "4i", 0.3563, 0, 0.1053], ["Ni", "2a", 0, 0, 0], ["Ni", "4i", 0.365, 0, 0.4447], ["Cu", "4i", 0.249, 0, 0.7254]], "relaxed_in": "r²SCAN", "starting_structure": "a calculated one from the Alexandria database"}, "values": {"unscreened_plasma_energy_of_free_electrons_eV": 3.78, "least_unscreened_plasma_energy_over_polarisations_eV": 3.23, "polarisation_of_plasmon_and_onset": "in the direction in which the crystal conducts best", "lowest_plasmon_eV": 12.83, "interband_onset_eV": null, "reflectance_percent": {"450 nm": 47, "550 nm": 49, "633 nm": 51, "650 nm": 51}, "permittivity_at_633_nm": {"ε1": -1.1, "ε2": 15}, "interband_ε2": {"0.5 eV": 74, "0.75 eV": 40, "1 eV": 28, "1.25 eV": 23, "1.5 eV": 20, "2 eV": 15, "3 eV": 12, "5 eV": 8.0}, "plasmonic_quality_−ε1/ε2_at_633_nm": 0.07, "colour_CIELAB": {"L*": 76, "a*": 0, "b*": 3, "C*": 3}, "sunlight_absorbed_by_an_opaque_piece_percent": 42, "daylight_through_a_10_nm_film_percent": 30, "width_of_hyperbolic_range_eV": 0.0, "absorption_of_a_small_sphere_in_water_um2_per_um3": {"400 to 700 nm": 19, "700 to 1350 nm": 6.6}, "mean_interband_ε2_from_800_to_2500_nm": 33}, "ground_state": {"method": "r²SCAN", "program": "dft", "energy_above_hull_meV_per_atom": 95, "magnetic_order": "none"}, "notes_on_the_results": {"notes": ["The free electrons' plasma energy is 3.78 eV (4.2 at 33° from a, 3.8 along b and 3.2 at 44° from c). The plasmon is given for light polarised in the direction in which the crystal conducts best. That polarisation's ε₁ first rises through zero at 3.20 eV, but with an ε₂ of 10 that is too damped to count as a plasmon. The lowest zero that is sharp, or has little loss, is the plasmon at 12.83 eV.", "For light polarised in the direction in which the crystal conducts best, the ε₂ of the transitions between bands is already over 1 at 0.3 eV, the lowest energy that is looked at, so no onset is given. A clear window, in which it stays under 1 just above the plasmon, is looked for only where the plasmon lies under 5 eV.", "At 633 nm, by axis, ε is −2.3 + 14i at 38° from a, −1.4 + 13i along b and 0.57 + 17i at 48° from c. Depending on the polarisation, the reflectance runs from 49 to 52%, a contrast of 2 points by the unrounded values.", "The absorption of a small sphere of it in water has no strong, clear peak between 0.5 and 5 eV, but rises to 67 μm² per μm³ by 5 eV. The sphere's plasmon needs ε₁ near −3.5 and a small ε₂.", "From 2.64 eV to 3.67 eV, ε₁ is negative for one polarisation and positive for another, and that is the widest of several such stretches. But to count as hyperbolic it has to be larger in size than ε₂ in both, and no such range is 0.05 eV wide. Within that stretch it comes nearest at 3.08 eV, where ε is −0.91 + 10i at 26° from c and 0.95 + 12i along b."]}, "run_times": {"this_property": ["r²SCAN single point with independent-particle optics (9 atoms, 400 k-points, 147 bands, k·p interpolation between the k-points): 4.4 min on 4 vCPUs (Intel Xeon)."]}}